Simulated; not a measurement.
{"formula": "GdBi3O4Br4", "space_group": "P4mm", "property": "altermagnetism and spin splitting", "method": {"name": "r²SCAN+rVV10", "program": "dft", "known_error": "Its classing of a given order agreed with a second analysis for all 137 antiferromagnets in our tests, so it is as sure as the calculated order and structure."}, "notes": ["In the calculated order, spins are opposed in all of the Gd–Gd pairs at 3.91 Å and in none at 5.53 Å. The real crystal's pattern can be another.", "The values leave out spin–orbit coupling.", "The remaining notes are on the crystal's structure and ground state.", "Without spin–orbit coupling, a wide gap in r²SCAN+rVV10 of an oxide of Bi is typically within about 10% of the measured edge of absorption.", "With spin–orbit coupling a gap in r²SCAN+rVV10 is usually too narrow, so it needn't be nearer the real one than the gap without.", "r²SCAN+rVV10 can choose the wrong magnetic order, or give one to a crystal that really has none."], "caution": "The crystal's structure or ground state is in some doubt; see the notes after the results.", "structure": {"cell": {"a": 3.912, "c": 16.231}, "sites": [["Gd", "1a", 0, 0, 0], ["Bi", "1a", 0, 0, 0.4982], ["Bi", "1b", 0.5, 0.5, 0.1478], ["Bi", "1b", 0.5, 0.5, 0.6519], ["O", "2c", 0.5, 0, 0.0719], ["O", "2c", 0.5, 0, 0.5759], ["Br", "1a", 0, 0, 0.2463], ["Br", "1a", 0, 0, 0.7494], ["Br", "1b", 0.5, 0.5, 0.4044], ["Br", "1b", 0.5, 0.5, 0.9053]], "relaxed_in": "r²SCAN+rVV10", "starting_structure": "a calculated one, made by putting other elements into a structure from the Materials Project or the Crystallography Open Database and relaxing it with the learned potential PET-OMat"}, "values": {"is_altermagnet": false, "largest_spin_moment_within_a_sphere_μB": 6.86}, "ground_state": {"method": "r²SCAN+rVV10", "program": "dft", "energy_above_hull_meV_per_atom": 3, "magnetic_order": "antiferromagnetic"}, "notes_on_the_results": {"notes": ["It isn't an altermagnet, since a translation takes one spin's atoms to the other's, which makes the two spins' bands the same at every k-point. None of the orders that were searched is one.", "The remaining notes are on the crystal's structure and ground state.", "The crystal's relaxation moved far from the starting structure."]}}